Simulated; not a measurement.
{"series": "A free film of tetragonal (P4₂/nmc) Hf0.5Zr0.5O2 with (112) faces, 8 layers of cations thick, at its crystal's own lattice, with n × (H2O taken up) on each face of the cell", "what_changes": "the number n", "about": "These values are gathered from the members' own records, and the series may have further members that aren't given here. A pair of members is compared in the methods that have both. The methods disagree on it if two put it in opposite orders, each by more than any stated margin, and it's otherwise too close to tell if one is within that margin. Signs are counted likewise. A percentage is null where the mean size is within the margin. Agreement between methods doesn't show that they're right.", "quantities": [{"quantity": "the mean surface energy of its two faces, against free H2O at 0 K, in J/m²", "methods_and_checks": ["Single points, in VASP unless another code is named, on r²SCAN+rVV10 structures that the learned potential PET-MAD searched, at 0 K with static nuclei. One-shot HSE06 is HSE06's energy and levels on r²SCAN+rVV10's orbitals, without self-consistency. r²SCAN+rVV10's adsorption energies of water, with no vibrations, against 10 heats measured on oxides' powders: 39% off on average (our mark is 25%), and 10 are too large in size; the changes between them are 59% off (mark 50%), and 26 of 33 go the right way. This missed our marks. r²SCAN+rVV10's adsorption energies of water and ammonia, with no vibrations, against 6 from thermal desorption off single faces of TiO2 and MgO: 24% off on average (our mark is 25%), and 5 are too large in size; the changes between them are 40% off (mark 50%), and 6 of 6 go the right way. This met our marks. r²SCAN+rVV10's surface energies with water, against 7 measured on powders: 62% off on average (our mark is 25%), and 0 are too large in size; the changes between them are 92% off (mark 50%), and 13 of 17 go the right way. This missed our marks. A search with twice the effort, from another seed, found a lower form, by over 0.02 J/m², in 3 of 34 films with an ending or moved ions that keep their phase. The largest gain was 0.09 J/m², or 8% of their mean surface energy. The records give the forms so found, but a film with no such start may have missed as much."], "members": [{"member": "n = 1", "note": "A film that we count as having left this phase is 0.04 J/m² lower in r²SCAN+rVV10.", "r²SCAN+rVV10": 0.898, "r²SCAN": 0.681, "PBEsol": 0.618, "LDA": 0.745, "one-shot HSE06": 0.575}, {"member": "n = 2", "note": "A film that we count as having left this phase is 0.29 J/m² lower in r²SCAN+rVV10. Any faces with which it leaves its phase are passed over, so its faces needn't be those that it has at other thicknesses.", "r²SCAN+rVV10": 0.305, "r²SCAN": 0.16, "PBEsol": 0.154, "LDA": 0.116, "one-shot HSE06": 0.161}, {"member": "n = 3", "note": "A film that we count as having left this phase is 0.27 J/m² lower in r²SCAN+rVV10. Any faces with which it leaves its phase are passed over, so its faces needn't be those that it has at other thicknesses. Some of its molecules are on no cation, and its levels depend on how those are turned, so they aren't compared.", "r²SCAN+rVV10": -0.238, "r²SCAN": -0.331, "PBEsol": -0.328, "LDA": -0.512, "one-shot HSE06": -0.277}, {"member": "n = 4", "note": "A film that we count as having left this phase is 0.24 J/m² lower in r²SCAN+rVV10. Any faces with which it leaves its phase are passed over, so its faces needn't be those that it has at other thicknesses.", "r²SCAN+rVV10": -0.631, "r²SCAN": -0.622, "PBEsol": -0.663, "LDA": -1.109, "one-shot HSE06": -0.403}, {"member": "n = 5", "note": "A film that we count as having left this phase is 0.27 J/m² lower in r²SCAN+rVV10. Any faces with which it leaves its phase are passed over, so its faces needn't be those that it has at other thicknesses. Some of its molecules are on no cation, and its levels depend on how those are turned, so they aren't compared.", "r²SCAN+rVV10": -0.873, "r²SCAN": -0.824, "PBEsol": -0.874, "LDA": -1.445, "one-shot HSE06": -0.566}], "agreement": {"margin": 0.02, "all methods": {"on_each_member's_sign": {"agree": 5, "disagree": 0}, "on_each_pair's_order": {"agree": 10, "disagree": 0}}, "r²SCAN against r²SCAN+rVV10": {"on_each_member's_sign": {"agree": 5, "disagree": 0}, "on_each_pair's_order": {"agree": 10, "disagree": 0}, "mean_difference": -0.0794, "mean_absolute_difference_as_percent_of_the_mean_size": 17.4, "mean_absolute_difference_in_changes_between_members_as_percent_of_their_mean_size": 15.3}, "PBEsol against r²SCAN+rVV10": {"on_each_member's_sign": {"agree": 5, "disagree": 0}, "on_each_pair's_order": {"agree": 10, "disagree": 0}, "mean_difference": -0.111, "mean_absolute_difference_as_percent_of_the_mean_size": 18.8, "mean_absolute_difference_in_changes_between_members_as_percent_of_their_mean_size": 15.1}, "LDA against r²SCAN+rVV10": {"on_each_member's_sign": {"agree": 5, "disagree": 0}, "on_each_pair's_order": {"agree": 10, "disagree": 0}, "mean_difference": -0.333, "mean_absolute_difference_as_percent_of_the_mean_size": 56.6, "mean_absolute_difference_in_changes_between_members_as_percent_of_their_mean_size": 25.2}, "one-shot HSE06 against r²SCAN+rVV10": {"on_each_member's_sign": {"agree": 5, "disagree": 0}, "on_each_pair's_order": {"agree": 10, "disagree": 0}, "mean_difference": 0.0058, "mean_absolute_difference_as_percent_of_the_mean_size": 35.3, "mean_absolute_difference_in_changes_between_members_as_percent_of_their_mean_size": 36.4}}}, {"quantity": "the film's energy over the compound's usual crystal, against free H2O at 0 K, in meV per cation", "methods_and_checks": ["Single points, in VASP unless another code is named, on r²SCAN+rVV10 structures that the learned potential PET-MAD searched, at 0 K with static nuclei. One-shot HSE06 is HSE06's energy and levels on r²SCAN+rVV10's orbitals, without self-consistency. r²SCAN+rVV10's adsorption energies of water, with no vibrations, against 10 heats measured on oxides' powders: 39% off on average (our mark is 25%), and 10 are too large in size; the changes between them are 59% off (mark 50%), and 26 of 33 go the right way. This missed our marks. r²SCAN+rVV10's adsorption energies of water and ammonia, with no vibrations, against 6 from thermal desorption off single faces of TiO2 and MgO: 24% off on average (our mark is 25%), and 5 are too large in size; the changes between them are 40% off (mark 50%), and 6 of 6 go the right way. This met our marks. r²SCAN+rVV10's surface energies with water, against 7 measured on powders: 62% off on average (our mark is 25%), and 0 are too large in size; the changes between them are 92% off (mark 50%), and 13 of 17 go the right way. This missed our marks. A search with twice the effort, from another seed, found a lower form, by over 0.02 J/m², in 3 of 34 films with an ending or moved ions that keep their phase. The largest gain was 0.09 J/m², or 8% of their mean surface energy. The records give the forms so found, but a film with no such start may have missed as much."], "members": [{"member": "n = 1", "note": "A film that we count as having left this phase is 0.04 J/m² lower in r²SCAN+rVV10.", "r²SCAN+rVV10": 351.9, "r²SCAN": 308.9, "PBEsol": 283.5, "LDA": 297.7, "one-shot HSE06": 290.4}, {"member": "n = 2", "note": "A film that we count as having left this phase is 0.29 J/m² lower in r²SCAN+rVV10. Any faces with which it leaves its phase are passed over, so its faces needn't be those that it has at other thicknesses.", "r²SCAN+rVV10": 182.0, "r²SCAN": 159.9, "PBEsol": 150.7, "LDA": 118.0, "one-shot HSE06": 171.9}, {"member": "n = 3", "note": "A film that we count as having left this phase is 0.27 J/m² lower in r²SCAN+rVV10. Any faces with which it leaves its phase are passed over, so its faces needn't be those that it has at other thicknesses. Some of its molecules are on no cation, and its levels depend on how those are turned, so they aren't compared.", "r²SCAN+rVV10": 26.7, "r²SCAN": 19.3, "PBEsol": 12.7, "LDA": -61.9, "one-shot HSE06": 46.8}, {"member": "n = 4", "note": "A film that we count as having left this phase is 0.24 J/m² lower in r²SCAN+rVV10. Any faces with which it leaves its phase are passed over, so its faces needn't be those that it has at other thicknesses.", "r²SCAN+rVV10": -85.7, "r²SCAN": -63.8, "PBEsol": -83.1, "LDA": -232.7, "one-shot HSE06": 10.7}, {"member": "n = 5", "note": "A film that we count as having left this phase is 0.27 J/m² lower in r²SCAN+rVV10. Any faces with which it leaves its phase are passed over, so its faces needn't be those that it has at other thicknesses. Some of its molecules are on no cation, and its levels depend on how those are turned, so they aren't compared.", "r²SCAN+rVV10": -155.0, "r²SCAN": -121.6, "PBEsol": -143.5, "LDA": -328.9, "one-shot HSE06": -36.0}], "agreement": {"margin": 3.0, "all methods": {"on_each_member's_sign": {"agree": 3, "disagree": 2}, "on_each_pair's_order": {"agree": 10, "disagree": 0}}, "r²SCAN against r²SCAN+rVV10": {"on_each_member's_sign": {"agree": 5, "disagree": 0}, "on_each_pair's_order": {"agree": 10, "disagree": 0}, "mean_difference": -3.44, "mean_absolute_difference_as_percent_of_the_mean_size": 15.9, "mean_absolute_difference_in_changes_between_members_as_percent_of_their_mean_size": 15.4}, "PBEsol against r²SCAN+rVV10": {"on_each_member's_sign": {"agree": 5, "disagree": 0}, "on_each_pair's_order": {"agree": 10, "disagree": 0}, "mean_difference": -19.9, "mean_absolute_difference_as_percent_of_the_mean_size": 15.9, "mean_absolute_difference_in_changes_between_members_as_percent_of_their_mean_size": 15.1}, "LDA against r²SCAN+rVV10": {"on_each_member's_sign": {"agree": 4, "disagree": 1}, "on_each_pair's_order": {"agree": 10, "disagree": 0}, "mean_difference": -106.0, "mean_absolute_difference_as_percent_of_the_mean_size": 65.9, "mean_absolute_difference_in_changes_between_members_as_percent_of_their_mean_size": 25.2}, "one-shot HSE06 against r²SCAN+rVV10": {"on_each_member's_sign": {"agree": 4, "disagree": 1}, "on_each_pair's_order": {"agree": 10, "disagree": 0}, "mean_difference": 32.8, "mean_absolute_difference_as_percent_of_the_mean_size": 38.3, "mean_absolute_difference_in_changes_between_members_as_percent_of_their_mean_size": 36.5}}}, {"quantity": "the film's gap, in eV", "methods_and_checks": ["Single points, in VASP unless another code is named, on r²SCAN+rVV10 structures that the learned potential PET-MAD searched, at 0 K with static nuclei. One-shot HSE06 is HSE06's energy and levels on r²SCAN+rVV10's orbitals, without self-consistency. The crystals' ionisation energies in HSE06, one-shot or self-consistent, against 9 from photoemission on oxides and GaN: 7% off on average (our mark is 10%), and 3 are too large in size; the changes between them are 71% off (mark 50%), and 24 of 27 go the right way. This missed our marks. A search with twice the effort, from another seed, found a lower form, by over 0.02 J/m², in 3 of 34 films with an ending or moved ions that keep their phase. The largest gain was 0.09 J/m², or 8% of their mean surface energy. The records give the forms so found, but a film with no such start may have missed as much. With hydrogen on the faces, the levels depend on which of several nearly tied arrangements is lowest. In 33 of our first 94 watered films with several forms, those within 0.1 eV of each other differed by over 0.5 eV in the vacuum's step, and by up to 1.9 eV, or 30% of an ionisation energy. One-shot gaps are wider than self-consistent ones by 10% in TiO2, 32% in CeO2, and within 5% of them in our other compounds that had both."], "members": [{"member": "n = 1", "note": "A film that we count as having left this phase is 0.04 J/m² lower in r²SCAN+rVV10.", "r²SCAN+rVV10": 4.42, "one-shot HSE06": 5.7}, {"member": "n = 2", "note": "A film that we count as having left this phase is 0.29 J/m² lower in r²SCAN+rVV10. Any faces with which it leaves its phase are passed over, so its faces needn't be those that it has at other thicknesses.", "r²SCAN+rVV10": 4.3, "one-shot HSE06": 5.56}, {"member": "n = 3", "note": "A film that we count as having left this phase is 0.27 J/m² lower in r²SCAN+rVV10. Any faces with which it leaves its phase are passed over, so its faces needn't be those that it has at other thicknesses. Some of its molecules are on no cation, and its levels depend on how those are turned, so they aren't compared."}, {"member": "n = 4", "note": "A film that we count as having left this phase is 0.24 J/m² lower in r²SCAN+rVV10. Any faces with which it leaves its phase are passed over, so its faces needn't be those that it has at other thicknesses.", "r²SCAN+rVV10": 4.93, "one-shot HSE06": 6.18}, {"member": "n = 5", "note": "A film that we count as having left this phase is 0.27 J/m² lower in r²SCAN+rVV10. Any faces with which it leaves its phase are passed over, so its faces needn't be those that it has at other thicknesses. Some of its molecules are on no cation, and its levels depend on how those are turned, so they aren't compared."}], "agreement": {"margin": 0.05, "one-shot HSE06 against r²SCAN+rVV10": {"on_each_member's_sign": {"agree": 3, "disagree": 0}, "on_each_pair's_order": {"agree": 3, "disagree": 0}, "mean_difference": 1.26, "mean_absolute_difference_as_percent_of_the_mean_size": 27.8, "mean_absolute_difference_in_changes_between_members_as_percent_of_their_mean_size": 4.8}}}, {"quantity": "the crystal's ionisation energy through the film's faces, as their mean, in eV", "methods_and_checks": ["Single points, in VASP unless another code is named, on r²SCAN+rVV10 structures that the learned potential PET-MAD searched, at 0 K with static nuclei. One-shot HSE06 is HSE06's energy and levels on r²SCAN+rVV10's orbitals, without self-consistency. The crystals' ionisation energies in HSE06, one-shot or self-consistent, against 9 from photoemission on oxides and GaN: 7% off on average (our mark is 10%), and 3 are too large in size; the changes between them are 71% off (mark 50%), and 24 of 27 go the right way. This missed our marks. A search with twice the effort, from another seed, found a lower form, by over 0.02 J/m², in 3 of 34 films with an ending or moved ions that keep their phase. The largest gain was 0.09 J/m², or 8% of their mean surface energy. The records give the forms so found, but a film with no such start may have missed as much. With hydrogen on the faces, the levels depend on which of several nearly tied arrangements is lowest. In 33 of our first 94 watered films with several forms, those within 0.1 eV of each other differed by over 0.5 eV in the vacuum's step, and by up to 1.9 eV, or 30% of an ionisation energy. One-shot gaps are wider than self-consistent ones by 10% in TiO2, 32% in CeO2, and within 5% of them in our other compounds that had both."], "members": [{"member": "n = 1", "note": "A film that we count as having left this phase is 0.04 J/m² lower in r²SCAN+rVV10.", "r²SCAN+rVV10": 7.89, "one-shot HSE06": 8.6}, {"member": "n = 2", "note": "A film that we count as having left this phase is 0.29 J/m² lower in r²SCAN+rVV10. Any faces with which it leaves its phase are passed over, so its faces needn't be those that it has at other thicknesses.", "r²SCAN+rVV10": 6.72, "one-shot HSE06": 7.43}, {"member": "n = 3", "note": "A film that we count as having left this phase is 0.27 J/m² lower in r²SCAN+rVV10. Any faces with which it leaves its phase are passed over, so its faces needn't be those that it has at other thicknesses. Some of its molecules are on no cation, and its levels depend on how those are turned, so they aren't compared."}, {"member": "n = 4", "note": "A film that we count as having left this phase is 0.24 J/m² lower in r²SCAN+rVV10. Any faces with which it leaves its phase are passed over, so its faces needn't be those that it has at other thicknesses.", "r²SCAN+rVV10": 6.33, "one-shot HSE06": 7.03}, {"member": "n = 5", "note": "A film that we count as having left this phase is 0.27 J/m² lower in r²SCAN+rVV10. Any faces with which it leaves its phase are passed over, so its faces needn't be those that it has at other thicknesses. Some of its molecules are on no cation, and its levels depend on how those are turned, so they aren't compared."}], "agreement": {"margin": 0.05, "one-shot HSE06 against r²SCAN+rVV10": {"on_each_member's_sign": {"agree": 3, "disagree": 0}, "on_each_pair's_order": {"agree": 3, "disagree": 0}, "mean_difference": 0.707, "mean_absolute_difference_as_percent_of_the_mean_size": 10.1, "mean_absolute_difference_in_changes_between_members_as_percent_of_their_mean_size": 0.6}}}, {"quantity": "the mean surface stress, in N/m", "methods_and_checks": ["Single points, in VASP unless another code is named, on r²SCAN+rVV10 structures that the learned potential PET-MAD searched, at 0 K with static nuclei. One-shot HSE06 is HSE06's energy and levels on r²SCAN+rVV10's orbitals, without self-consistency. It hasn't been checked against measurements. A search with twice the effort, from another seed, found a lower form, by over 0.02 J/m², in 3 of 34 films with an ending or moved ions that keep their phase. The largest gain was 0.09 J/m², or 8% of their mean surface energy. The records give the forms so found, but a film with no such start may have missed as much."], "members": [{"member": "n = 1", "note": "A film that we count as having left this phase is 0.04 J/m² lower in r²SCAN+rVV10.", "r²SCAN+rVV10": 0.42}, {"member": "n = 2", "note": "A film that we count as having left this phase is 0.29 J/m² lower in r²SCAN+rVV10. Any faces with which it leaves its phase are passed over, so its faces needn't be those that it has at other thicknesses.", "r²SCAN+rVV10": 1.18}, {"member": "n = 3", "note": "A film that we count as having left this phase is 0.27 J/m² lower in r²SCAN+rVV10. Any faces with which it leaves its phase are passed over, so its faces needn't be those that it has at other thicknesses. Some of its molecules are on no cation, and its levels depend on how those are turned, so they aren't compared.", "r²SCAN+rVV10": -0.14}, {"member": "n = 4", "note": "A film that we count as having left this phase is 0.24 J/m² lower in r²SCAN+rVV10. Any faces with which it leaves its phase are passed over, so its faces needn't be those that it has at other thicknesses.", "r²SCAN+rVV10": 1.18}, {"member": "n = 5", "note": "A film that we count as having left this phase is 0.27 J/m² lower in r²SCAN+rVV10. Any faces with which it leaves its phase are passed over, so its faces needn't be those that it has at other thicknesses. Some of its molecules are on no cation, and its levels depend on how those are turned, so they aren't compared.", "r²SCAN+rVV10": -0.81}]}]}